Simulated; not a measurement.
{"formula": "KTl2AcBr6", "space_group": "P2_1/c", "property": "electric field gradients and quadrupole couplings", "method": {"name": "r²SCAN+rVV10", "program": "dft", "known_error": "In our tests on 74 crystals, 83 quadrupole couplings of various elements lay typically 10% from the measured ones, and within 25% four times in five, though small ones can be far off."}, "notes": ["The gradients are for atoms at rest. Vzz is the tensor's principal value of largest size. A coupling is the size of eQVzz/h, for the isotope's tabulated quadrupole moment Q (Stone, IAEA, INDC(NDS)-0833, 2021). A site's number counts its element's sites in the structure's order.", "Spin–orbit coupling is left out, which can move the gradients at and beside Tl. In our tests it moved some heavy elements' by next to nothing, and Bi's in Bi₂Se₃ by over half.", "We haven't compared a gradient at Tl and Ac with measurement, so the known error doesn't cover it.", "The remaining notes are on the crystal's structure and ground state.", "Without spin–orbit coupling, the gap in r²SCAN+rVV10 of a halide of Tl or Pb is typically about 10% too narrow.", "With spin–orbit coupling a gap in r²SCAN+rVV10 is usually too narrow, so it needn't be nearer the real one than the gap without."], "caution": "Some of these results are doubtful; see the notes after them.", "structure": {"cell": {"a": 7.681, "b": 8.649, "c": 13.063, "beta": 121.4}, "sites": [["K", "2a", 0, 0, 0], ["Tl", "4e", 0.1977, 0.0958, 0.7382], ["Ac", "2d", 0.5, 0, 0.5], ["Br", "4e", 0.1148, 0.1686, 0.444], ["Br", "4e", 0.2628, 0.6999, 0.4198], ["Br", "4e", 0.4151, 0.0656, 0.2503]], "relaxed_in": "r²SCAN+rVV10", "starting_structure": "a calculated one from the Alexandria database"}, "values": {"sites": {"K": {"Vzz_1e21_V_per_m2": 0.91, "asymmetry": 0.15, "isotope": "39K", "quadrupole_coupling_size_MHz": 1.33, "highest_NQR_line_MHz": 0.667}, "Tl": {"Vzz_1e21_V_per_m2": 5.79, "asymmetry": 0.62}, "Ac": {"Vzz_1e21_V_per_m2": -3.3, "asymmetry": 0.65}, "Br1": {"Vzz_1e21_V_per_m2": 1.73, "asymmetry": 0.12, "Vzz_axis": "at 28° to its shortest bond (to Ac)", "isotope": "79Br", "quadrupole_coupling_size_MHz": 12.9, "highest_NQR_line_MHz": 6.47}, "Br2": {"Vzz_1e21_V_per_m2": 6.16, "asymmetry": 0.82, "Vzz_axis": "towards a neighbouring Ac", "isotope": "79Br", "quadrupole_coupling_size_MHz": 46.0, "highest_NQR_line_MHz": 25.4}, "Br3": {"Vzz_1e21_V_per_m2": -5.89, "asymmetry": 0.8, "Vzz_axis": "at 85° to its shortest bond (to Ac)", "isotope": "79Br", "quadrupole_coupling_size_MHz": 44.0, "highest_NQR_line_MHz": 24.2}}}, "ground_state": {"method": "r²SCAN+rVV10", "program": "dft", "energy_above_hull_meV_per_atom": 65, "magnetic_order": "none"}, "notes_on_the_results": {"notes": ["By Löwdin's projections, Br1's p orbital along the axis of Vzz holds 1.80 electrons, and the two across it 1.81 each on average; Br2's p orbital along the axis of Vzz holds 1.76 electrons, and the two across it 1.84 each on average; Br3's p orbital along the axis of Vzz holds 1.86 electrons, and the two across it 1.78 each on average. These counts move charge from anions to cations, so they compare only between sites with like neighbours, and to about 0.03 electron. In our tests an imbalance of under 0.2 electron followed the gradient poorly.", "Where the asymmetry is near 1, Vzz's sign and axis say little."]}, "run_times": {"this_property": ["r²SCAN+rVV10 single point with electric field gradients (20 atoms, 60 k-points): 41 s on 16 vCPUs (Intel Xeon).", "r²SCAN+rVV10 single point (20 atoms, 60 k-points): 32 s on 16 vCPUs (Intel Xeon).", "Together these used 19 vCPU-minutes."]}}